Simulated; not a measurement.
{"film": "amorphous In–Ga–Zn oxide (In:Ga:Zn = 1:4:1)", "defect": "one added H", "method": "Plane-wave PAW DFT in VASP 6.6.1, with the potentials In_d, Ga_d_GW, Zn, O and H, at 450 eV, in a periodic amorphous cell of about 72 metal atoms, made self-consistent at the one k-point (¼, ¼, ¼). Each run begins with a rough one in PBEsol, which in a charged cell gives a BRMIX warning, as it starts from neutral atoms. Every run is a single point at a structure that r²SCAN relaxed in our DFT code, in a cell that a learned potential had quenched. A defect's structure is a minimum from a search about one site. It needn't be the lowest there, nor its charge the stable one. The cell has one defect for about 100 O, and a uniform background cancels any charge. Its O are matched to the perfect film's by the least movement, which also names any vacant site, and a distance from the defect is from the nearest of that site and its H. r²SCAN and LAK are meta-GGAs, and HSE06 is a screened hybrid. A quadrupole coupling, as NMR sees it, is C_Q = eQV_zz/h, where V_zz is the largest principal value in size of the electric field gradient at the nucleus, with the atoms at rest and no spin. η is that tensor's asymmetry, from 0 to 1, and near 1 the sign of C_Q means little. Q is 2.85783 for ²H, −25.58 for ¹⁷O, 772 for ¹¹⁵In, 107 for ⁷¹Ga and 122 for ⁶⁷Zn, in mb (Pyykkö, Mol. Phys. 116, 1328, 2018), the last good to 8%. The cores are frozen, so their polarisation is left out. The atoms described are any H, any hydroxyl's O, the nearest metal to any H on metal and, where electrons are trapped, the nearby metal or pair of metals whose spheres gain most s electrons in r²SCAN. Beside an H, those must also match the metals that hold the electrons in our DFT code. If that leaves no O or no metal, the most changed one is added, which is that within 4 Å whose 1s level the defect moves most, up or down. In, Ga and Zn count as bonded to O within 2.65, 2.35 and 2.5 Å, and to H within 2.45, 2.2 and 2.25, and H to O within 1.3.", "film's_making": "The film is modelled by 8 cubic, periodic and stoichiometric cells of 174 atoms, with no surface and no hydrogen of their own. A learned potential cooled each from a melt, at 10 K/ps from 1,900 to 700 K, at no pressure. r²SCAN relaxed the cells to zero pressure, though a cube keeps a shear stress of about 1 GPa, and aged them: it put a vacancy (neutral, and +2) or a proton at each O, or a hydride beside each metal atom, relaxed, undid that and relaxed again, and kept any form that was over 0.04 eV lower with no O–O or metal–metal bond. A wider search can still find lower ones. A sputtered or ALD film isn't made so, and its structure may differ.", "known_errors": "Against PySCF's r²SCAN with all electrons in 11 small molecules, the gradients at In, Ga and Zn were on average 10 to 12% too small with the usual potentials, and 2 to 4% with semicore ones, which free the next s and p shells. With either they were about 4% too small at O, and 3% too large at H. In four cells of amorphous InGaZnO₄, semicore potentials raised In's by 10%, Ga's by 9% and Zn's by 4%. No value here is corrected for that. In five defects' cells with the usual potentials, a cutoff of 600 eV or four k-points moved an element's in r²SCAN by under 1% on average. No larger cell was tried, and no second code has repeated a film.", "lab_check": "Against seven measured couplings of Zn, Ga and O in crystalline oxides and hydroxides, r²SCAN's median miss was 20%, which misses our bar of 15%, LAK's 20% and HSE06's 18%. r²SCAN's were 20 to 26% too small at three Ga, 43% at the one Zn, and up to 17% too large at three O. With semicore potentials, which we tried afterwards, its median miss was 18%. We found none at In or H, or in a film.", "series": "Quadrupole couplings: added H atoms in amorphous In–Ga–Zn oxide (In:Ga:Zn = 1:4:1)", "cell": {"name": "cell 5, site 144", "atoms_with_no_defect": "In12 Ga48 Zn12 O102", "side_Å": 12.86, "film's_density_g/cm³": 5.53}, "charge": "−1", "hydrogen_is": "a hydroxyl", "atoms_within_4_Å_of_the_defect_or_described_below,_by_their_numbers_in_this_cell,_xyz_in_Å": "H 174: 0.00 0.00 0.00; O 163: 0.00 -0.45 -0.87; O 143: -0.39 0.29 1.74; Zn 69: 1.10 -2.07 -0.45; O 101: 1.32 1.89 -0.85; Ga 28: 0.70 0.75 -2.31; Zn 71: -1.73 -1.68 -0.84; Ga 21: -2.11 0.80 1.23; O 117: -0.76 -2.65 0.63; O 144: -2.79 -0.42 0.10; O 169: -1.70 2.49 0.45; In 7: -0.51 -1.71 2.53; Ga 56: 1.00 0.98 2.78; In 4: 0.21 3.35 0.20; O 135: 2.61 0.32 2.11; In 11: 2.99 1.59 0.42; O 103: 0.48 -0.86 -3.29; O 115: -0.73 1.85 -2.93; O 83: 1.15 2.75 1.96; Ga 42: 3.03 -2.39 0.82; O 141: 1.06 -0.93 3.73", "about_this_form": ["Its H is bonded as at charge +1, and metals nearby trap the two further electrons. Except in Ga-rich films with no In, such forms nearly always lie over their site's form at +1 in HSE06, even with the Fermi level at the conduction edge.", "The film doesn't go back once this defect is undone, so its changes include a lasting rearrangement."], "nuclei": [{"nucleus": "²H of atom 174", "is": "a hydroxyl's H", "neighbours_(and_how_many_O_each_metal_has)": "nearest O at 0.981 and 1.80 Å; its O has Ga at 2.00 Å (5 O), Zn at 2.00 Å (4 O), Zn at 2.12 Å (4 O)", "C_Q_MHz": {"r²SCAN": 0.237, "LAK": 0.236, "HSE06": 0.239}, "η": {"r²SCAN": 0.01, "LAK": 0.01, "HSE06": 0.01}}, {"nucleus": "¹⁷O of atom 163", "is": "a hydroxyl's O", "neighbours_(and_how_many_O_each_metal_has)": "Ga at 2.00 Å (5 O), Zn at 2.00 Å (4 O), Zn at 2.12 Å (4 O); H at 0.981 Å", "from_the_defect_Å": 0.98, "in_the_perfect_film": "Ga at 1.79 Å (4 O), Zn at 1.88 Å (4 O), In at 2.26 Å (6 O)", "moved_from_there_Å": 2.56, "in_the_perfect_film_in_r²SCAN": {"C_Q_MHz": 5.49, "η": 0.46}, "C_Q_MHz": {"r²SCAN": -4.45, "LAK": -4.77, "HSE06": -4.52}, "η": {"r²SCAN": 0.52, "LAK": 0.44, "HSE06": 0.55}}, {"nucleus": "⁷¹Ga of atom 42", "is": "a metal with a share of the trapped electrons", "neighbours": "O at 1.88, 1.89 and 1.97 Å; nearest metal Zn at 2.33 Å", "from_the_defect_Å": 3.94, "in_the_perfect_film": "O at 1.79, 1.83, 1.84 and 1.91 Å; nearest metal Zn at 3.00 Å", "moved_from_there_Å": 0.13, "s_electrons_gained_in_r²SCAN": 0.15, "in_the_perfect_film_in_r²SCAN": {"C_Q_MHz": -19.1, "η": 0.64}, "C_Q_MHz": {"r²SCAN": -29.4, "LAK": -30.9, "HSE06": -30.7}, "η": {"r²SCAN": 0.39, "LAK": 0.37, "HSE06": 0.38}}, {"nucleus": "⁶⁷Zn of atom 69", "is": "a metal with a share of the trapped electrons", "neighbours": "O at 2.00, 2.00, 2.23 and 2.39 Å; nearest metal Ga at 2.33 Å", "from_the_defect_Å": 2.39, "in_the_perfect_film": "O at 1.88, 1.92, 1.98 and 2.16 Å; nearest metal Ga at 3.00 Å", "moved_from_there_Å": 0.63, "s_electrons_gained_in_r²SCAN": 0.07, "in_the_perfect_film_in_r²SCAN": {"C_Q_MHz": 28.9, "η": 0.78}, "C_Q_MHz": {"r²SCAN": 20.1, "LAK": 21.0, "HSE06": 21.2}, "η": {"r²SCAN": 0.61, "LAK": 0.64, "HSE06": 0.67}}], "other_atoms_within_4_Å": {"columns": "the atom (and its neighbours), its distance from the defect in Å, C_Q in MHz in the perfect film in r²SCAN, the same here in r²SCAN, LAK and HSE06, and η here in r²SCAN", "rows": ["O 143 (InGa2) 1.81 4.82 -3.60 -3.42 -3.75 0.89", "O 101 (In2Ga) 2.46 5.24 5.08 4.71 5.35 0.65", "Ga 28 (5 O, was 4 O) 2.53 -12.5 14.9 14.9 15.3 0.76", "Zn 71 (4 O) 2.55 41.8 -25.2 -25.5 -26.1 0.73", "Ga 21 (4 O) 2.57 16.9 16.3 16.6 17.1 0.91", "O 117 (In2Zn2, was In2Zn) 2.82 4.84 3.54 3.28 3.78 0.54", "O 144 (GaZn2) 2.83 -4.80 -4.80 -4.53 -4.97 0.99", "O 169 (InGa2) 3.05 5.17 5.30 4.89 5.56 0.12", "In 7 (5 O, was 6 O) 3.09 -141 115 114 119 0.81", "Ga 56 (5 O) 3.12 13.7 -13.0 -13.1 -13.5 0.87", "In 4 (5 O) 3.36 -201 -183 -181 -193 0.64", "O 135 (InGa2) 3.37 5.83 5.30 5.04 5.51 0.69", "In 11 (5 O) 3.41 -189 -200 -198 -210 0.63", "O 103 (InGa2, was InGaZn) 3.44 5.15 6.04 5.70 6.23 0.23", "O 115 (Ga3) 3.54 6.01 6.16 5.73 6.40 0.18", "O 83 (InGa2) 3.57 3.23 3.10 2.87 3.26 0.37", "O 141 (InGa3) 3.99 1.53 -2.30 -2.15 -2.44 0.51"]}, "run_times": ["r²SCAN ground state, with core levels and field gradients, in VASP, 2 runs (174 to 175 atoms): 490 to 743 s each on 16 vCPUs (Intel Xeon).", "LAK ground state, with core levels and field gradients, in VASP (175 atoms): 763 s on 16 vCPUs (Intel Xeon).", "HSE06 ground state, with core levels and field gradients, in VASP (175 atoms): 3,681 s on 16 vCPUs (Intel Xeon)."]}